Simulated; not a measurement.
{"material": "amorphous SiO₂/largely crystalline HfO₂ with an oxide layer of 75% Na and 25% Sn", "family": "dipole layers between amorphous silica and largely crystalline hafnia", "design": {"dopant": "Sn", "codopant": "Na", "share": 75}, "added_cations_1e14_per_cm2": {"Na": 5.44, "Sn": 1.81}, "method": "Learned potentials made this structure. NEP89 quenched the two films, and PET-MAD relaxed them, and then, with every mass set to 25 u, melted the middle of the stack at 5000 K, held it at 3200 K for 4.5 ps, cooled it to 1400 K in 9 ps and then to 100 K, and relaxed it. r²SCAN at 500 eV (PAW, Γ point, dipole correction) then relaxed it for up to 12 steps, towards 0.12 eV/Å. Atoms tagged 0 stayed where the potentials put them, and those tagged 2 moved as one body. The undoped stacks' and crystalline oxides' values were calculated beforehand in the DFT code, with the same PAW files. A threshold shift is the vacuum step of a blank, which is the same stack with a layer of HfO₂, less this stack's.", "check_against_measurements": "This method missed its check: for six elements, differences between mean shifts were 0.32 V off, where 0.25 was allowed and predicting no change gives 0.44. That supports a large change's direction, and not its size. The other quantities are unchecked. No measured shift was compared for Na. No measured shift was compared for Sn.", "limits": "There is no silicon channel, gate metal or fixed charge, and the layer was put at the interface by hand. The potentials have no explicit long-range electrostatics. PET-MAD's energies favour large dipoles more than r²SCAN's do, so it probably exaggerates differences between layers. The slab's free faces can set its gap. The melt's height is fixed by an assumed volume for each oxide, which the added thickness mostly repeats.", "note": "This is one small glass. Its step scatters from glass to glass by 0.6 to 1.2 V, depending on the layer, so only the mean of many is a prediction. A state's shares are as the DFT code divides it among the atoms, and another division would give other shares.", "zero_of_the_shifts": "The blank only adds HfO₂ to HfO₂, which should shift nothing, yet its vacuum step lies 0.26 ± 0.05 V from that of the stack with no layer, for an unknown cause. So the zero of these shifts is unsure by about that much, and those from the blank were mostly more negative than the measured ones.", "threshold_shift_of_all_cells_V": {"mean": -1.238, "standard_error": 0.077, "cells": 121, "mean_from_the_stack_with_no_layer": -0.966}, "r2SCAN": {"vacuum_step_hafnia_less_silica_eV": -1.439, "slab_gap_eV": 2.014, "highest_filled_state_shares": {"Si": 0.05, "O": 0.94, "Hf": 0.0, "Na": 0.01, "Sn": 0.0}, "lowest_empty_state_shares": {"Si": 0.03, "O": 0.55, "Hf": 0.07, "Na": 0.02, "Sn": 0.34}, "threshold_shift_V": -0.474, "largest_force_left_eV_per_angstrom": 0.088, "dopants": {"Na": {"effective_coordination_number": 4.05, "oxygen_bond_angstrom": 2.314, "share_of_its_oxygens_on_Si": 0.58, "share_of_its_oxygens_on_Hf": 0.58}, "Sn": {"effective_coordination_number": 4.95, "oxygen_bond_angstrom": 2.01, "share_of_its_oxygens_on_Si": 0.11, "share_of_its_oxygens_on_Hf": 0.78}}, "Si_O_Si_bridges": 43, "oxygens_on_one_Si": 10, "O_O_bonds": 0}, "structure_from_the_learned_potentials": {"cell_angstrom": [10.5, 10.5, 28.0], "elements": "Si Si O O O O Si Si O Si Si Si O O Si O O O O O Si Si Si O Si Si O O Si Si O Si O O O O O Si Si O O O O O O O O O O O Si O Si O O O Si O O O Si O O O O O O O O Si Si O O O O O O O O Hf Hf O Hf Hf O O Hf O O Hf Hf O O O Hf O O O O O O O Hf O O Hf Hf Hf Hf O O Hf Hf O O O Hf Hf O O O O O O Hf O O Hf Hf O O O O Hf O O Hf O O O Hf O Hf O Na O Sn O Na Na O Sn O Na O Na O Na O", "tags": "010100010111011111010101011000001110111100011011101101011010000110011010122222112222222112211212121211111112222112212221112122121212211111221111111111111111111", "positions_angstrom": [[0.085, 1.847, 6.215], [0.993, 8.064, 9.217], [5.733, 1.923, 8.878], [3.79, 4.196, 17.489], [9.48, 2.924, 5.584], [9.494, 8.159, 6.155], [8.336, 3.964, 6.211], [10.402, 9.263, 13.928], [6.788, 7.422, 5.926], [4.295, 4.358, 11.021], [6.83, 1.042, 9.772], [3.285, 2.615, 13.187], [6.843, 3.628, 5.636], [5.722, 5.134, 11.013], [4.865, 9.608, 10.195], [5.714, 1.064, 13.727], [4.685, 8.067, 9.627], [10.419, 10.334, 12.567], [8.656, 5.58, 6.107], [9.921, 8.063, 12.839], [0.212, 9.227, 6.506], [9.752, 4.155, 11.277], [4.4, 2.756, 8.483], [8.345, 4.719, 10.704], [8.275, 7.118, 6.587], [8.685, 7.579, 9.682], [1.087, 8.838, 10.684], [4.267, 8.167, 5.144], [3.259, 9.254, 5.894], [3.869, 7.798, 8.262], [1.657, 8.867, 5.783], [5.261, 3.991, 5.897], [6.795, 3.396, 14.415], [7.571, 7.054, 10.729], [2.034, 3.699, 13.173], [4.216, 2.88, 5.272], [3.147, 5.404, 11.495], [6.227, 10.472, 12.636], [7.227, 5.638, 11.441], [3.757, 3.59, 9.702], [1.594, 2.156, 5.666], [10.28, 0.24, 6.019], [2.362, 7.375, 8.69], [3.693, 0.1, 9.954], [1.306, 8.785, 14.532], [8.092, 7.309, 8.207], [8.294, 1.562, 9.282], [4.413, 3.191, 12.132], [6.966, 0.942, 11.486], [3.715, 9.208, 7.465], [5.647, 2.323, 14.753], [9.022, 9.042, 10.41], [5.203, 6.975, 5.823], [5.672, 1.965, 16.303], [8.313, 3.641, 7.792], [7.042, 9.38, 13.607], [10.19, 9.034, 11.538], [0.012, 2.103, 7.817], [10.244, 7.017, 9.478], [4.516, 6.73, 7.263], [3.172, 1.799, 5.943], [5.078, 5.465, 5.198], [3.427, 1.845, 7.554], [0.489, 5.17, 11.602], [10.166, 3.247, 9.989], [3.462, 0.288, 5.387], [4.916, 3.97, 7.51], [5.145, 9.541, 11.868], [6.333, 10.025, 9.506], [9.313, 2.744, 8.685], [1.858, 5.183, 12.48], [0.502, 9.185, 8.125], [9.604, 2.776, 15.18], [4.35, 4.33, 21.043], [1.873, 2.574, 22.801], [4.682, 6.079, 22.855], [9.932, 2.572, 22.856], [1.873, 6.077, 22.802], [5.113, 8.06, 18.103], [1.091, 6.878, 15.385], [3.239, 9.576, 21.328], [7.122, 9.578, 22.8], [5.827, 7.825, 22.43], [0.576, 4.321, 22.43], [4.35, 0.827, 21.044], [1.822, 7.827, 20.842], [0.575, 7.823, 22.429], [2.743, 7.982, 17.0], [5.21, 0.339, 18.377], [0.578, 0.822, 22.431], [8.49, 9.575, 21.328], [4.114, 2.967, 14.59], [5.918, 5.784, 18.166], [9.602, 0.824, 21.043], [4.311, 2.288, 17.72], [7.072, 7.823, 20.842], [9.46, 9.763, 15.117], [1.873, 9.574, 22.801], [0.308, 9.474, 18.914], [7.124, 6.078, 22.802], [4.818, 9.643, 15.59], [2.852, 9.569, 19.166], [7.148, 4.324, 18.696], [8.116, 0.768, 17.106], [8.416, 2.542, 19.15], [1.43, 7.753, 18.686], [1.905, 4.518, 18.621], [3.238, 6.078, 21.328], [5.825, 0.825, 22.43], [4.681, 9.575, 22.855], [7.12, 2.574, 22.8], [8.614, 4.362, 14.367], [9.455, 9.593, 17.225], [9.933, 6.073, 22.853], [1.822, 4.326, 20.845], [5.248, 6.775, 15.509], [8.489, 2.572, 21.329], [8.489, 6.073, 21.328], [4.679, 2.579, 22.856], [8.016, 9.503, 19.075], [2.756, 2.489, 19.204], [9.974, 5.706, 15.076], [9.6, 4.321, 21.044], [0.593, 5.995, 18.986], [3.239, 2.578, 21.328], [7.072, 0.825, 20.844], [0.133, 0.804, 17.305], [5.824, 4.327, 22.431], [9.379, 2.466, 17.094], [7.07, 4.327, 20.845], [8.205, 6.098, 19.2], [1.822, 0.828, 20.843], [9.6, 7.824, 21.041], [6.957, 7.646, 18.685], [7.647, 8.247, 16.784], [3.138, 6.243, 19.133], [7.025, 0.93, 18.758], [8.129, 4.133, 16.969], [4.351, 7.827, 21.041], [9.932, 9.573, 22.855], [1.564, 0.672, 18.73], [2.066, 5.634, 16.621], [4.124, 6.293, 17.246], [0.051, 7.845, 16.986], [1.386, 3.584, 15.414], [1.941, 6.239, 13.669], [6.333, 8.451, 15.256], [5.864, 2.743, 18.916], [3.28, 9.739, 13.825], [5.289, 5.169, 13.902], [0.541, 3.397, 17.72], [3.993, 9.572, 17.399], [2.896, 0.81, 17.171], [8.972, 1.362, 13.462], [2.74, 1.173, 13.03], [1.94, 0.698, 10.99], [7.448, 5.62, 13.04], [9.568, 5.822, 17.383], [9.378, 3.487, 12.7]]}, "structure_after_r2SCAN": {"cell_angstrom": [10.5, 10.5, 28.0], "elements": "Si Si O O O O Si Si O Si Si Si O O Si O O O O O Si Si Si O Si Si O O Si Si O Si O O O O O Si Si O O O O O O O O O O O Si O Si O O O Si O O O Si O O O O O O O O Si Si O O O O O O O O Hf Hf O Hf Hf O O Hf O O Hf Hf O O O Hf O O O O O O O Hf O O Hf Hf Hf Hf O O Hf Hf O O O Hf Hf O O O O O O Hf O O Hf Hf O O O O Hf O O Hf O O O Hf O Hf O Na O Sn O Na Na O Sn O Na O Na O Na O", "tags": "010100010111011111010101011000001110111100011011101101011010000110011010122222112222222112211212121211111112222112212221112122121212211111221111111111111111111", "positions_angstrom": [[0.085, 1.847, 6.215], [1.006, 8.085, 9.213], [5.733, 1.923, 8.878], [3.651, 4.358, 17.101], [9.48, 2.924, 5.584], [9.494, 8.159, 6.155], [8.336, 3.964, 6.211], [10.368, 9.541, 13.746], [6.788, 7.422, 5.926], [4.359, 4.468, 10.918], [6.85, 1.03, 9.695], [3.286, 2.77, 13.073], [6.843, 3.628, 5.636], [5.794, 5.203, 10.778], [4.85, 9.643, 10.106], [5.737, 1.107, 13.567], [4.681, 8.078, 9.619], [10.396, 10.551, 12.356], [8.656, 5.58, 6.107], [9.895, 8.277, 12.724], [0.212, 9.227, 6.506], [9.782, 4.344, 11.16], [4.4, 2.756, 8.483], [8.443, 5.019, 10.547], [8.275, 7.118, 6.587], [8.685, 7.686, 9.648], [1.123, 8.921, 10.636], [4.267, 8.167, 5.144], [3.259, 9.254, 5.894], [3.869, 7.798, 8.262], [1.657, 8.867, 5.783], [5.261, 3.991, 5.897], [6.714, 3.486, 14.157], [7.526, 7.284, 10.707], [2.135, 3.956, 13.117], [4.216, 2.88, 5.272], [3.232, 5.557, 11.327], [6.237, 10.501, 12.502], [7.234, 5.808, 11.301], [3.756, 3.559, 9.721], [1.594, 2.156, 5.666], [10.28, 0.24, 6.019], [2.362, 7.375, 8.69], [3.684, 0.132, 9.848], [1.272, 9.067, 14.342], [8.092, 7.309, 8.207], [8.317, 1.537, 9.225], [4.496, 3.444, 12.167], [6.998, 0.96, 11.381], [3.715, 9.208, 7.465], [5.668, 2.358, 14.579], [9.046, 9.193, 10.26], [5.203, 6.975, 5.823], [5.784, 2.043, 16.14], [8.313, 3.641, 7.792], [7.067, 9.398, 13.4], [10.196, 9.2, 11.4], [0.012, 2.103, 7.817], [10.234, 7.081, 9.506], [4.516, 6.73, 7.263], [3.172, 1.799, 5.943], [5.078, 5.465, 5.198], [3.427, 1.845, 7.554], [0.586, 5.274, 11.419], [10.137, 3.291, 9.972], [3.462, 0.288, 5.387], [4.916, 3.97, 7.51], [5.104, 9.61, 11.771], [6.33, 10.023, 9.419], [9.313, 2.744, 8.685], [1.934, 5.379, 12.307], [0.502, 9.185, 8.125], [9.503, 2.892, 14.914], [4.194, 4.49, 20.66], [1.717, 2.735, 22.418], [4.526, 6.24, 22.471], [9.776, 2.733, 22.472], [1.717, 6.238, 22.418], [4.979, 8.218, 17.692], [1.007, 7.106, 15.083], [3.083, 9.737, 20.944], [6.966, 9.739, 22.416], [5.671, 7.986, 22.046], [0.42, 4.482, 22.047], [4.194, 0.988, 20.661], [1.666, 7.988, 20.459], [0.419, 7.984, 22.046], [2.607, 8.121, 16.624], [5.002, 0.474, 18.037], [0.422, 0.983, 22.047], [8.334, 9.736, 20.944], [4.07, 2.874, 14.548], [5.745, 5.939, 17.848], [9.446, 0.984, 20.66], [4.147, 2.461, 17.279], [6.916, 7.984, 20.459], [9.386, 10.042, 14.883], [1.717, 9.735, 22.418], [0.173, 9.64, 18.602], [6.968, 6.239, 22.419], [4.707, 9.702, 15.198], [2.711, 9.708, 18.773], [6.98, 4.482, 18.315], [8.015, 0.899, 16.8], [8.229, 2.726, 18.77], [1.29, 7.913, 18.334], [1.757, 4.689, 18.266], [3.082, 6.239, 20.945], [5.669, 0.986, 22.047], [4.525, 9.736, 22.471], [6.964, 2.735, 22.416], [8.508, 4.53, 14.244], [9.322, 9.759, 16.958], [9.777, 6.234, 22.469], [1.666, 4.486, 20.461], [5.133, 6.837, 15.182], [8.333, 2.733, 20.946], [8.333, 6.234, 20.944], [4.523, 2.74, 22.473], [7.843, 9.66, 18.717], [2.643, 2.637, 18.811], [9.929, 5.865, 14.807], [9.444, 4.482, 20.661], [0.455, 6.163, 18.668], [3.083, 2.739, 20.944], [6.916, 0.986, 20.46], [0.012, 0.984, 17.011], [5.668, 4.488, 22.048], [9.242, 2.599, 16.81], [6.913, 4.488, 20.462], [8.048, 6.241, 18.828], [1.666, 0.989, 20.46], [9.444, 7.985, 20.657], [6.798, 7.791, 18.335], [7.553, 8.331, 16.46], [2.999, 6.408, 18.773], [6.805, 1.112, 18.355], [7.998, 4.334, 16.566], [4.195, 7.988, 20.658], [9.776, 9.734, 22.471], [1.463, 0.829, 18.366], [1.91, 5.8, 16.315], [3.977, 6.436, 16.892], [-0.076, 8.017, 16.667], [1.156, 3.786, 15.148], [1.95, 6.536, 13.396], [6.224, 8.486, 14.96], [5.656, 2.924, 18.558], [3.194, 9.846, 13.322], [5.245, 5.218, 13.665], [0.38, 3.575, 17.419], [3.844, 9.721, 16.984], [2.757, 0.96, 16.76], [8.862, 1.581, 13.13], [2.689, 1.394, 12.694], [1.894, 0.96, 10.644], [7.366, 5.763, 12.905], [9.451, 6.011, 17.067], [9.336, 3.718, 12.56]]}, "run_times": ["melt and quench of 2 cells with the learned potential PET-MAD, 64 runs (159 atoms): 3,221 to 5,228 s each on 4 vCPUs (AMD EPYC, Intel Xeon).", "r²SCAN relaxation, 124 runs (159 atoms): 97 to 925 s each on 16 vCPUs (AMD EPYC, Intel Xeon).", "HSE06 single point, 4 runs (159 atoms): 355 to 766 s each on 16 vCPUs (AMD EPYC, Intel Xeon)."]}